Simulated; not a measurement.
{"formula": "MnCoZn4", "space_group": "C2/m", "property": "magnetocrystalline anisotropy and orbital moments", "method": {"name": "r²SCAN with spin–orbit coupling, in the projected form, by second variation, summed by tetrahedra, without the spins' canting", "program": "dft", "known_error": "On 20 ferromagnetic metals in our tests, given their measured structures and orders, it had the measured easy direction for 16 and the anisotropy constant within a factor of two for 10, but another order can reverse its sign. r²SCAN has no unique form for spins that can tilt. On 60 random magnets with small cells, in the DFT code but with smearing, older PAW data and coarser k-meshes, the spin–orbit part in its multicollinear form, which we trust less, differed from the projected form's by a median of 21%, and had the other sign for 6."}, "notes": ["These values belong to the calculated collinear order, which may well not be the real one, and another order would have others.", "In the calculated order, spins are parallel out to 2.62 Å, and opposed in half of the Co–Mn pairs at 4.19 Å and in all of the Co–Co pairs at 4.19 Å. The real crystal's pattern can be another.", "The anisotropy is for 0 K, and includes the dipolar energy. We haven't tested the orbital moments against measurements.", "The remaining notes are on the crystal's structure and ground state.", "r²SCAN puts the magnetic metals Cr, Fe and Co too low in energy beside many of their compounds, so one that has been made can seem unstable, most of all where that element is among its competing phases.", "r²SCAN can give a metal moments that are too large, or that the real one lacks, and can choose the wrong order."], "caution": "Some of these results are doubtful; see the notes after them.", "structure": {"cell": {"a": 8.955, "b": 4.192, "c": 5.246, "beta": 125.93}, "sites": [["Mn", "2a", 0, 0, 0], ["Co", "2c", 0, 0, 0.5], ["Zn", "4i", 0.3305, 0, 0.0609], ["Zn", "4i", 0.3361, 0, 0.5626]], "relaxed_in": "r²SCAN", "starting_structure": "a calculated one from the Alexandria database"}, "values": {"anisotropy_constant_MJ_per_m3": 0.25, "anisotropy_energy_meV_per_magnetic_atom": 0.063, "easy_axis": "[−0.12 0.01 1]", "hard_axis": "[0.31 1 0.37]", "direction_is_clear_of_the_k_point_error": true, "orbital_moments_μB": {"spins along [−0.12 0.01 1]": {"Mn": 0.005, "Co": 0.088}, "spins along [0.82 −0.78 1]": {"Mn": 0.017, "Co": 0.082}}}, "ground_state": {"method": "r²SCAN", "program": "dft", "energy_above_hull_meV_per_atom": 51, "magnetic_order": "antiferromagnetic"}, "notes_on_the_results": {"notes": ["Spin–orbit coupling is added to the collinear state by second variation. In r²SCAN the spin moments within atomic spheres are Mn ±3.75, Co ±1.70 μB. The magnetic atoms are taken to be those of Mn and Co.", "The easiest direction is [−0.12 0.01 1]. Spins along [0.82 −0.78 1] cost 0.063 meV per magnetic atom more, and along [0.31 1 0.37], the hardest, 0.100. The barrier between the first two is K = 0.253 MJ/m³, to within about 0.010 from the k-points and how they are summed. The order has less symmetry than the crystal, and this is for the domain whose spins are reversed by the shortest step along [112] and kept by that along [1 −1 2].", "In meV per magnetic atom, the energy along [0.82 −0.78 1] less that along [−0.12 0.01 1] is made of +0.026 from spin–orbit coupling in second variation with smearing, −0.004 from removing the smearing and +0.041 from the dipolar fields between the atoms (without a sample's shape). Half the change in each element's spin–orbit energy is Mn −0.095, Co +0.079, Zn +0.042. That splits what two elements cause together equally between them, and would add up to the first part if second order were exact.", "Orbital moments are means over a site's atoms, projected on orthogonalised (Löwdin) atomic orbitals, in second variation, and positive where parallel to the atom's spin.", "The elements' parts nearly cancel, so second variation may be far off a self-consistent result.", "The dipolar part is summed over the spin density of the run without spin–orbit coupling. It leaves out each atom's field on itself, taking an atom to be all the points that lie nearest to it. With touching spheres as the atoms, it would be +0.039 meV per magnetic atom, in place of +0.041.", "In its projected form, r²SCAN sees the spin density only along the direction that is being tested, so a tilt of the spins away from that direction has no exchange field. Symmetry lets the spins cant when they lie along some of these directions. The projected form leaves out the energy of that canting, which can exceed the whole anisotropy, and reverse its sign.", "The finest k-mesh has 2,240 points. The directions' energies are summed on it by tetrahedra, which have no smearing but converge more slowly with the k-mesh. The density, the spin and orbital moments and the elements' shares have a Gaussian smearing of 0.1 eV. The PAW data and the cutoff, of 561 eV, are the defaults of the DFT code.", "The remaining notes are on the crystal's structure and ground state.", "In its magnetic order, a distortion strains the crystal by up to 0.7%, which is averaged out in the structure that is given."]}, "run_times": {"this_property": ["r²SCAN single point (12 atoms, 280 k-points, spin-polarised): 54 s on 8 vCPUs (Intel Xeon).", "NumPy and SciPy, dipolar sum over the spin density: 6 s on 8 vCPUs (Intel Xeon).", "r²SCAN single point with force-theorem magnetic anisotropy, continued from the converged state (12 atoms, 280 k-points, 2,240-point k-mesh for the non-self-consistent bands, spin-polarised): 16 min on 8 vCPUs (Intel Xeon).", "Together these used 2.2 vCPU-hours."]}}